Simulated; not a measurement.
{"formula": "C7H5FN3S4", "space_group": "P-42_1m", "property": "relaxed structure and formation energy", "method": {"name": "r²SCAN+rVV10", "program": "dft", "known_error": "On molecular and organic crystals with hydrogen in our tests, none with a Hubbard U, it put 14 formation energies 0.1 eV per atom below their measured enthalpies, and made volumes 5% too small, on average. Its competing phases and elements may have used any of our builds. Put on one zero, their energies agreed within 0.13 meV per atom in nine of ten, but about one magnetic run in fifty ended in another state."}, "notes": ["A learned potential took the relaxation's first steps, and DFT finished it. No distortion of lower symmetry was looked for, except any that an order of spins or orbitals brings, so the crystal may be unstable against one.", "The hull is built from a list of measured and predicted phases of these elements, in the same method. Most of those were relaxed by a learned potential and then loosely by DFT, which in a few left the potential's cell as it was.", "The formation energy leaves out zero-point energy, which matters with so much hydrogen.", "The cohesive energy is relative to free atoms, and not to free molecules.", "An organic compound can lie far above the hull and still keep, since its bonds change only over high barriers.", "The groups are judged by their atoms' distances, and leave out bonds to metals.", "A label such as C1 counts that element's sites, in the structure's order.", "The formation energy is relative to graphite, H₂ molecules, N₂ molecules, orthorhombic S₈ and F₂ molecules.", "Our list of phases has no other structure of this formula, so none was compared.", "r²SCAN+rVV10 can choose the wrong magnetic order, or give one to a crystal that really has none."], "caution": "Some of these results are doubtful; see the notes after them.", "values": {"formation_energy_eV_per_atom": -0.008, "energy_above_hull_meV_per_atom": 313, "cohesive_energy_eV_per_atom": 4.67, "band_gap_eV": 0.4, "gap_is_direct": false, "least_direct_gap_eV": 1.05, "density_g_per_cm3": 1.91, "volume_Å3_per_atom": 12.13, "magnetic_order": "ferromagnetic", "kind_of_order_is_decided_in_this_method": false, "net_moment_μB_per_formula_unit": 1.0, "covalent_groups_of_non_metals_per_formula_unit": {"C7H5FN3S4": 1}, "dimensions_of_bonding": 0, "is_polar": false, "nearest_neighbours_Å": {"C–H": 1.09, "C–N": 1.31, "C–F": 1.34, "C–C": 1.38, "N–S": 1.65, "C–S": 1.73}, "neighbours": {"C1": "3 H at 1.09 Å and 1 C at 1.52 Å", "C2": "2 H at 1.09 Å (110° apart), 1 N at 1.47 Å and 1 C at 1.52 Å (N–C–C 114°)", "C3": "1 F at 1.34 Å and 2 C at 1.38 Å", "C4": "2 C at 1.38 and 1.43 Å (119° apart) and 1 S at 1.73 Å", "C5": "2 N at 1.31 and 1.38 Å and 1 C at 1.43 Å", "H1, H2 and H3": "1 C at 1.09 Å", "N1": "3 C (2 at 1.38 and 1 at 1.47 Å)", "N2": "1 C at 1.31 Å and 1 S at 1.65 Å (C–N–S 116°)", "S1": "1 C at 1.73 Å and 1 S at 2.14 Å (C–S–S 91°)", "S2": "1 N at 1.65 Å and 1 S at 2.14 Å (N–S–S 98°)", "F": "1 C at 1.34 Å"}, "lowest_mixture_of_other_formulas": [{"formula": "C", "share_of_atoms": 0.35}, {"formula": "NH4F", "space_group": "P-43m", "share_of_atoms": 0.3, "formation_energy_eV_per_atom": -0.962, "structure_is_from": "our own calculations"}, {"formula": "S", "share_of_atoms": 0.169}, {"formula": "(NH4)2S5", "space_group": "P2_1/c", "share_of_atoms": 0.094, "formation_energy_eV_per_atom": -0.3, "structure_is_from": "the Materials Project"}, {"formula": "N2", "space_group": "P4_2/mnm", "share_of_atoms": 0.087, "formation_energy_eV_per_atom": -0.047, "structure_is_from": "the Materials Project"}], "energy_above_that_mixture_meV_per_atom": 313}, "structure": {"cell": {"a": 15.644, "c": 3.964}, "sites": [["C", "4e", 0.1274, 0.6274, 0.023], ["C", "4e", 0.1865, 0.6865, 0.8279], ["C", "4e", 0.346, 0.846, 0.4259], ["C", "8f", 0.126, 0.2652, 0.6607], ["C", "8f", 0.1808, 0.2104, 0.8526], ["H", "4e", 0.0899, 0.5899, 0.8439], ["H", "8f", 0.083, 0.6637, 0.1797], ["H", "8f", 0.1492, 0.7298, 0.6708], ["N", "4e", 0.2408, 0.7408, 0.0411], ["N", "8f", 0.1321, 0.8422, 0.0767], ["S", "8f", 0.0295, 0.2208, 0.543], ["S", "8f", 0.0645, 0.1021, 0.7715], ["F", "4e", 0.3972, 0.8972, 0.6082]], "relaxed_in": "r²SCAN+rVV10", "before_relaxation": {"source": "a measured one from the Crystallography Open Database", "space_group": "P-42_1m", "cell": {"a": 15.854, "c": 4.127}, "sites": [["C", "4e", 0.1275, 0.6275, 0.0439], ["C", "4e", 0.1852, 0.6852, 0.8591], ["C", "4e", 0.3428, 0.8428, 0.4359], ["C", "8f", 0.1301, 0.2632, 0.6489], ["C", "8f", 0.1835, 0.2088, 0.8339], ["H", "4e", 0.0945, 0.5945, 0.8956], ["H", "8f", 0.0906, 0.6602, 0.1779], ["H", "8f", 0.1516, 0.7208, 0.722], ["N", "4e", 0.2385, 0.7385, 0.0637], ["N", "8f", 0.1326, 0.8399, 0.0928], ["S", "8f", 0.0341, 0.2201, 0.5406], ["S", "8f", 0.0664, 0.1049, 0.7631], ["F", "4e", 0.3954, 0.8954, 0.6169]]}}, "measured": ["Measured at an unlisted temperature: a = 15.854 Å and c = 4.127 Å (Journal of the American Chemical Society, 2010; COD 4103516). The relaxed volume is 6.5% smaller. In the measured cell, the relaxed fractional coordinates put every atom but H within 0.14 Å of its measured place, and every H within 0.26 Å. A measured place of H is often rough, above all where it was found with X-rays, which hardly see H and put it too near the atom that it is bonded to."], "notes_on_the_results": {"notes": ["Its volume ends 6% smaller than in the measured structure from which it began. The calculation leaves out thermal and zero-point expansion.", "The strongest bonds, judged by their lengths, form separate C₇H₅N₃S₄F groups, and the shortest contact between those is H–H at 2.44 Å. Between atoms other than H it is S–S at 3.23 Å.", "The NH₄F in the mixture lies 11 meV per atom below a measured form, which is in space group P6_3mc (COD 2107259).", "The magnetic order is undecided, since a rougher run with opposed spins, which are slight within the atomic spheres, ended near or below parallel spins and wasn't followed up.", "The band gap runs from the top of the valence bands at Z in the majority spin to the bottom of the conduction bands at M in the other. The least direct gap within one spin lies at Γ.", "In r²SCAN+rVV10, a gap as narrow as this crystal's is often half the real one, or less."]}, "run_times": {"relaxation_and_ground_state": ["The learned potential PET-MAD, first guess at the structure, which DFT may not use (80 atoms): 37 s on 4 vCPUs (AMD EPYC).", "r²SCAN+rVV10 single point, 11 runs: from 18 s (80 atoms, 16 k-points, spin-polarised, light settings) to 63 s (160 atoms, 8 k-points, spin-polarised, light settings) on 16 vCPUs, summing to 6.6 min.", "r²SCAN+rVV10 relaxation, 5 runs (80 atoms): from 70 s (40 k-points, spin-polarised, 2 steps) to 2.9 min (20 k-points, 10 steps) on 16 vCPUs (Intel Xeon), summing to 9.2 min.", "r²SCAN+rVV10 single point with band energies, 2 runs (80 atoms, 40 k-points, spin-polarised): 70 s (bands at 14 k-points) and 1.7 min (bands at 31 k-points) on 16 vCPUs (Intel Xeon).", "Together these used 5.0 vCPU-hours."]}}